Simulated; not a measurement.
{"formula": "Cu6MnWSe8", "space_group": "P-4m2", "property": "plasma frequency and Fermi velocity", "method": {"name": "r²SCAN", "program": "The DFT code and BoltzTraP2 26.3.1", "known_error": "In our tests on 28 metals, its plasma frequencies missed the measured ones by 13% in the median and were mostly too high, most of all in the magnets Fe and FeSn, at 1.7 and 2.6 times the measured."}, "notes": ["BoltzTraP2 interpolated the bands from 165 irreducible k-points. The sums over the Fermi surface are at 300 K, without spin–orbit coupling. The plasma frequency is Drude's, unscreened. All electrons are taken to have one mean free path λ, which isn't calculated. Correlations that make electrons heavier are left out.", "These are the figures of the magnetic order that is given, and can change much with that order.", "The remaining notes are on the crystal's structure and ground state.", "Without a U, r²SCAN can turn an insulating sulfide or selenide with moments into a metal, as r²SCAN did GaV₄S₈ in our tests, though most such metals had no gap in HSE06 either.", "r²SCAN can give a metal moments that are too large, or that the real one lacks, and can choose the wrong order."], "caution": "The crystal's structure or ground state is in some doubt; see the notes after the results.", "structure": {"cell": {"a": 7.9, "c": 5.591}, "sites": [["Cu", "1a", 0, 0, 0], ["Cu", "1b", 0.5, 0.5, 0], ["Cu", "4i", 0.2507, 0.2507, 0.5], ["Mn", "1c", 0.5, 0.5, 0.5], ["W", "1d", 0, 0, 0.5], ["Se", "4j", 0.2479, 0, 0.2531], ["Se", "4k", 0.2493, 0.5, 0.2505]], "relaxed_in": "r²SCAN", "starting_structure": "a calculated one, made by putting other elements into a structure from the Materials Project or the Crystallography Open Database and relaxing it with the learned potential PET-OMat"}, "values": {"plasma_frequency_eV": 0.92, "rms_fermi_velocity_1e5_m_per_s": 1.89, "resistivity_times_mean_free_path_1e-16_ohm_m2": 123, "lowest_plasma_frequency_eV": 0.49, "highest_plasma_frequency_eV": 1.07, "resistivity_times_mean_free_path_along_best_axis_1e-16_ohm_m2": 97.0, "resistivity_times_mean_free_path_along_worst_axis_1e-16_ohm_m2": 260, "spin_polarisation_of_current_percent": 100}, "ground_state": {"method": "r²SCAN", "program": "dft", "energy_above_hull_meV_per_atom": 10, "magnetic_order": "ferromagnetic"}, "notes_on_the_results": {"notes": ["The plasma frequency is 1.07 eV in the ab plane and 0.49 along c, with a root mean square of 0.92.", "The resistivity times λ is 97.0 × 10⁻¹⁶ Ω m² in the ab plane and 260 along c, with a harmonic mean of 123.", "The mean plasma frequency is 0.92 eV for the majority spin and 0.00 eV for the minority spin, which add in squares. In these sums the two spins have 0.20 and 0.00 states per eV and atom. With one relaxation time, the current's spin polarisation is 100%, in favour of the majority spin.", "The remaining notes are on the crystal's structure and ground state.", "The Mn ions lie on a symmetry axis and, by a rough count from the net moment, may have their d level partly filled. Uniform strains that split it led to no clearly lower state, but no run started from a Jahn–Teller distortion that alternates from ion to ion. So r²SCAN could have missed a gap that needs such a distortion, or an order of the orbitals or charges."]}, "run_times": {"this_property": ["r²SCAN single point with band energies, 5 runs (16 atoms, 576 k-points, spin-polarised): from 67 s (bands at 70 k-points) to 3.0 min (bands at 320 k-points) on 16 vCPUs (AMD EPYC), summing to 10 min.", "BoltzTraP2, band interpolation and Boltzmann transport, 3 runs (16 atoms, 10 bands): from 3 s (36 irreducible k-points) to 3 s (165 irreducible k-points) on 4 vCPUs (AMD EPYC), summing to 9 s.", "Together these used 2.7 vCPU-hours."]}}